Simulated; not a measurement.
{"formula": "C24H14N2", "space_group": "P2_1", "property": "Bader charges", "method": {"name": "r²SCAN+rVV10, with Bader's analysis of an all-electron density by linearised augmented plane waves (LAPW), on the structure that was relaxed by PAW", "program": "dft", "known_error": "We give no figure for the error by LAPW, which is used since the crystal has a C–C bond under 1.3 Å. How the electrons of a short C–C bond, triple or double, are divided between its two carbons is sensitive to the method and the basis, so those carbons' own charges are less sure than an element's mean."}, "notes": ["Sites are numbered by element in the order of the structure's list, and are given only where an element's atoms differ by 0.05 e or more.", "A Bader charge is not an oxidation state: in a salt it's usually smaller, and in an alloy it also counts how the atoms share the space.", "Our own script averages the atoms' charges, and gives any maximum of the density on a bond between two like atoms of a non-metal or metalloid to those atoms.", "The remaining notes are on the crystal's structure and ground state.", "In a crystal of molecules, the gap in r²SCAN+rVV10 was typically 35 to 45% narrower than by G₀W₀ in our tests."], "structure": {"cell": {"a": 9.665, "b": 5.789, "c": 14.508, "beta": 92.24}, "sites": [["C", "2a", 0.0001, 0, 0.0678], ["C", "2a", 0.0642, 0.891, 0.1262], ["C", "2a", 0.079, 0.5683, 0.5766], ["C", "2a", 0.0762, 0.5528, 0.226], ["C", "2a", 0.1006, 0.3538, 0.6177], ["C", "2a", 0.1355, 0.7536, 0.1932], ["C", "2a", 0.1441, 0.4163, 0.2927], ["C", "2a", 0.1828, 0.735, 0.5825], ["C", "2a", 0.2268, 0.3033, 0.6622], ["C", "2a", 0.2668, 0.9041, 0.9015], ["C", "2a", 0.2735, 0.4767, 0.3303], ["C", "2a", 0.2718, 0.8143, 0.2265], ["C", "2a", 0.3073, 0.6881, 0.6296], ["C", "2a", 0.3241, 0.7278, 0.8505], ["C", "2a", 0.331, 0.47, 0.6682], ["C", "2a", 0.3371, 0.3429, 0.4015], ["C", "2a", 0.3405, 0.676, 0.295], ["C", "2a", 0.3486, 0.0831, 0.9371], ["C", "2a", 0.3882, 0.2284, 0.4636], ["C", "2a", 0.4516, 0.4046, 0.1264], ["C", "2a", 0.4662, 0.7276, 0.8349], ["C", "2a", 0.4654, 0.0412, 0.2159], ["C", "2a", 0.4682, 0.4102, 0.7104], ["C", "2a", 0.4904, 0.082, 0.9234], ["H", "2a", 0.019, 0.1074, 0.4589], ["H", "2a", 0.0262, 0.0031, 0.7997], ["H", "2a", 0.0189, 0.2254, 0.6148], ["H", "2a", 0.0525, 0.5988, 0.9847], ["H", "2a", 0.0942, 0.2613, 0.3166], ["H", "2a", 0.1673, 0.9025, 0.5504], ["H", "2a", 0.1575, 0.9008, 0.9153], ["H", "2a", 0.2453, 0.1353, 0.6935], ["H", "2a", 0.2584, 0.5884, 0.825], ["H", "2a", 0.3025, 0.2194, 0.9768], ["H", "2a", 0.341, 0.3985, 0.1359], ["H", "2a", 0.3876, 0.8186, 0.6348], ["H", "2a", 0.4383, 0.1375, 0.5198], ["H", "2a", 0.4445, 0.7186, 0.0478], ["N", "2a", 0.3367, 0.994, 0.1883], ["N", "2a", 0.4701, 0.7307, 0.3259]], "relaxed_in": "r²SCAN+rVV10", "starting_structure": "a measured one from the Crystallography Open Database"}, "values": {"mean_charges_e": {"C": 0.06, "H": 0.06, "N": -1.23}, "charges_of_unlike_sites_e": {"C1": 0.0, "C2": -0.35, "C3": -0.03, "C4": 0.01, "C5": -0.02, "C6": 0.07, "C7": 0.01, "C8": -0.02, "C9": -0.02, "C10": -0.03, "C11": 0.08, "C12": 0.55, "C13": -0.02, "C14": -0.02, "C15": -0.01, "C16": -0.32, "C17": 0.53, "C18": -0.02, "C19": -0.02, "C20": -0.02, "C21": -0.01, "C22": 0.61, "C23": 0.62, "C24": -0.02, "H1": 0.02, "H2": 0.05, "H3": 0.03, "H4": 0.19, "H5": 0.06, "H6": 0.03, "H7": 0.02, "H8": 0.04, "H9": 0.04, "H10": 0.04, "H11": 0.05, "H12": 0.06, "H13": 0.22, "H14": 0.05}, "mean_basin_volumes_Å3": {"C": 11.5, "H": 6.4, "N": 15.2}}, "ground_state": {"method": "r²SCAN+rVV10", "program": "dft", "energy_above_hull_meV_per_atom": 302, "magnetic_order": "none"}, "notes_on_the_results": {"notes": ["The basins leave out 2% of the cell, where the density is under 0.001 electrons per bohr³.", "The remaining notes are on the crystal's structure and ground state.", "Its volume ends 5% smaller than in the measured structure from which it began. The calculation leaves out thermal and zero-point expansion."]}, "run_times": {"this_property": ["r²SCAN+rVV10 all-electron LAPW single point with Bader charges (80 atoms, 48 k-points): 13 min on 16 vCPUs (Intel Xeon)."]}}